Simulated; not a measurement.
{"material": "TiN on Si(111)", "family": "metallic compounds on silicon and germanium", "design": {"semiconductor": "Si", "face": "(111)", "contact": "TiN"}, "name": "TiN on Si(111)", "semiconductor": "Si", "semiconductor_face": "(111)", "contact": "TiN", "contact_structure": "rock salt", "contact_space_group": "Fm-3m", "spin": "none, so any magnetic order is left out", "terminating_element": null, "segregated_element": null, "method": "Periodic cells of alternating semiconductor and contact, each with two interfaces and its own orientation of the contact, which takes the strain. The learned potential PET-MAD chose each cell's endings and arrangement. Our DFT code then relaxed all but the semiconductor's middle in r²SCAN (PAW, 480 eV). A barrier joins r²SCAN's Fermi level to the bulk's HSE06 band edges through the electrostatic potential in that middle, with spin–orbit coupling in the valence edge. It and the interface energy are means of the cell's two interfaces. The interface energy is against the bulk semiconductor and the strained contact, whose strain energy is the learned potential's, at the chemical potentials given, and against the pure element for any added atoms. A relaxation has settled once its forces are under 0.12 eV/Å and the next step promises under 0.03 eV, or once they are under 0.35 eV/Å and two steps have gained under 0.03 eV.", "check_against_measurements": {"summary": "This method failed its comparison with measurements on such contacts. Against published barriers of 12 compound contacts on Si and Ge, half of them sputtered nitrides and most with one reading, it was 0.30 eV off (root mean square). The difference between two contacts was 0.36 eV off, which is worse than the 0.26 eV of predicting none, and had the right sign in only 7 of 18 pairs that differ by 0.2 eV or more. Three of the nitrides, including the worst miss, had an amorphous layer at the interface, which the calculation lacks, but it fails without them too. SiGe and interface energies are unchecked. So these values are this method's, and aren't known to be a real contact's.", "properties": {}}, "notes": ["every interface is clean and at 0 K; the search lets the outer 3 to 4 Å of each crystal mix, which for a reactive metal can take up most or all of the contact, as that may be only 11 Å thick", "the search is short and can miss the lowest arrangement, and the barriers have no image lowering or band bending", "the k-mesh is shifted to leave out the zone's centre, so states at a band's very edge aren't sampled; a negative barrier means that the Fermi level lies in the band, and its size is rough", "VASP supplied the band edges' small steps from the k-mesh to the true extrema, and the spin–orbit shift"], "electron_barrier_eV": 0.46, "hole_barrier_eV": 0.66, "hse06_band_gap_eV": 1.12, "interface_energy_J_per_m2": 2.05, "values_are": "means over the cells", "cells_without_a_result": 0, "barrier_standard_error_eV": 0.08, "barrier_standard_error_is": "from the 0.14 eV by which such a contact's cells usually scatter", "chemical_potentials_against_the_elements_eV": {"Si": 0.0, "Ti": -1.95, "N": -1.95}, "cells": [{"contact_face": "(111)", "contact_strains_percent": [-1.8, -1.8], "area_angstrom2": 89.7, "formula": "N60Si108Ti72", "electron_barrier_eV": 0.43, "hole_barrier_eV": 0.69, "interface_energy_J_per_m2": 2.03, "k_mesh": [4, 4, 1], "largest_force_eV_per_angstrom": 0.103, "relaxation_settled": true, "thickest_mixed_layer_angstrom": 0.0, "contact_atoms": 132, "contact_atoms_over_3.6_angstrom_from_the_semiconductors": 87, "structure_from_the_learned_potential": {"lattice_angstrom": [[-1.923, 9.993, 0.0], [-7.693, -6.662, 0.0], [4.418, -1.118, 38.1]], "species": ["Ti", "Ti", "Ti", "Ti", "Ti", "Ti", "Ti", "Ti", "Ti", "Ti", "Ti", "Ti", "N", "N", "N", "N", "N", "N", "N", "N", "N", "N", "N", "N", "Ti", "Ti", "Ti", "Ti", "Ti", "Ti", "Ti", "Ti", "Ti", "Ti", "Ti", "Ti", "Si", "Si", "Si", "Si", "Si", "Si", "Si", "Si", "Si", "Si", "Si", "Si", "Si", "Si", "Si", "Si", "Si", "Si", "Si", "Si", "Si", "Si", "Si", "Si", "Si", "Si", "Si", "Si", "Si", "Si", "Si", "Si", "Si", "Si", "Si", "Si", "Si", "Si", "Si", "Si", "Si", "Si", "Si", "Si", "Si", "Si", "Si", "Si", "Si", "Si", "Si", "Si", "Si", "Si", "Si", "Si", "Si", "Si", "Si", "Si", "Si", "Si", "Si", "Si", "Si", "Si", "Si", "Si", "Si", "Si", "Si", "Si", "Si", "Si", "Si", "Si", "Si", "Si", "Si", "Si", "Si", "Si", "Si", "Si", "Si", "Si", "Si", "Si", "Si", "Si", "Si", "Si", "Si", "Si", "Si", "Si", "Si", "Si", "Si", "Si", "Si", "Si", "Si", "Si", "Si", "Si", "Si", "Si", "Ti", "Ti", "Ti", "Ti", "Ti", "Ti", "Ti", "Ti", "Ti", "Ti", "Ti", "Ti", "N", "N", "N", "N", "N", "N", "N", "N", "N", "N", "N", "N", "Ti", "Ti", "Ti", "Ti", "Ti", "Ti", "Ti", "Ti", "Ti", "Ti", "Ti", "Ti", "N", "N", "N", "N", "N", "N", "N", "N", "N", "N", "N", "N", "Ti", "Ti", "Ti", "Ti", "Ti", "Ti", "Ti", "Ti", "Ti", "Ti", "Ti", "Ti", "N", "N", "N", "N", "N", "N", "N", "N", "N", "N", "N", "N", "Ti", "Ti", "Ti", "Ti", "Ti", "Ti", "Ti", "Ti", "Ti", "Ti", "Ti", "Ti", "N", "N", "N", "N", "N", "N", "N", "N", "N", "N", "N", "N"], "cartesian_positions_angstrom": [[-5.095, -2.136, -15.317], [-8.913, 2.282, -15.313], [-2.21, 6.179, -15.314], [-7.959, -2.725, -15.312], [-3.184, 3.365, -15.301], [-2.196, -1.612, -15.308], [-5.071, 5.628, -15.306], [-6.053, -4.926, -15.305], [-1.231, 1.184, -15.301], [-7.004, 0.078, -15.292], [-6.028, 2.828, -15.272], [-4.132, 0.636, -15.27], [-1.547, 2.796, -14.108], [-8.293, -1.048, -14.105], [-7.303, -6.018, -14.099], [-6.402, -3.264, -14.097], [-6.359, 4.515, -14.092], [-2.514, 0.069, -14.085], [-3.494, 5.07, -14.087], [-3.47, -2.687, -14.078], [-2.51, 7.815, -14.076], [-5.429, -0.477, -14.06], [-7.312, 1.738, -14.057], [-4.451, 2.259, -13.992], [-1.897, 4.453, -13.049], [-4.786, -3.784, -13.022], [-0.884, -0.491, -13.018], [-4.783, 3.969, -12.909], [-3.805, -1.01, -12.909], [-8.601, 0.591, -12.902], [-7.646, 3.411, -12.892], [-6.706, -1.61, -12.892], [-2.835, 1.721, -12.832], [-3.81, 6.734, -12.778], [-7.659, -4.391, -12.738], [-5.744, 1.172, -12.678], [-1.957, 5.69, -10.962], [-5.626, 5.438, -10.956], [-2.041, -1.142, -10.952], [-1.939, 3.172, -10.813], [-5.369, -1.23, -10.825], [-7.916, 2.121, -10.817], [-7.771, -6.214, -10.72], [-6.02, -3.616, -10.714], [-5.726, 3.026, -10.656], [-3.769, 0.517, -10.634], [-7.49, -0.133, -10.524], [-3.861, 6.686, -10.117], [-1.922, 3.311, -8.387], [-7.688, -6.582, -8.342], [-5.807, -3.364, -8.335], [-5.752, 3.284, -8.28], [-3.825, 0.085, -8.279], [-7.659, -0.03, -8.181], [-3.851, 6.676, -7.885], [-7.667, 4.431, -7.491], [-7.713, -2.267, -7.486], [-3.919, -2.166, -7.484], [-1.905, 1.148, -7.462], [-1.874, 7.843, -7.465], [-3.826, 4.379, -7.456], [-5.753, 1.106, -7.431], [-7.693, -2.221, -5.104], [-1.923, 7.773, -5.104], [-5.77, 1.11, -5.104], [-7.693, 4.442, -5.104], [-1.923, 1.11, -5.104], [-3.846, 4.442, -5.104], [-3.846, -2.221, -5.104], [-5.77, -1.11, -4.318], [-7.693, 2.221, -4.318], [-3.846, 2.221, -4.318], [-5.77, 5.552, -4.318], [-7.693, -4.442, -4.318], [-1.923, 5.552, -4.318], [-1.923, -1.11, -4.318], [-5.77, -1.11, -1.963], [-7.693, 2.221, -1.963], [-3.846, 2.221, -1.963], [-5.77, 5.552, -1.963], [-7.693, -4.442, -1.963], [-1.923, 5.552, -1.963], [-1.923, -1.11, -1.963], [-3.846, 0.0, -1.178], [-5.77, 3.331, -1.178], [-1.923, 3.331, -1.178], [-3.846, 6.662, -1.178], [-5.77, -3.331, -1.178], [-7.693, 0.0, -1.178], [-1.923, 9.993, -1.178], [-3.846, 0.0, 1.178], [-5.77, 3.331, 1.178], [-1.923, 3.331, 1.178], [-3.846, 6.662, 1.178], [-5.77, -3.331, 1.178], [-7.693, 0.0, 1.178], [-1.923, 9.993, 1.178], [-1.923, 1.11, 1.963], [-3.846, 4.442, 1.963], [-7.693, -2.221, 1.963], [-1.923, 7.773, 1.963], [-3.846, -2.221, 1.963], [-5.77, 1.11, 1.963], [-7.693, 4.442, 1.963], [-1.923, 1.11, 4.318], [-3.846, 4.442, 4.318], [-7.693, -2.221, 4.318], [-1.923, 7.773, 4.318], [-3.846, -2.221, 4.318], [-5.77, 1.11, 4.318], [-7.693, 4.442, 4.318], [-7.693, -4.442, 5.104], [-1.923, 5.552, 5.104], [-5.77, -1.11, 5.104], [-7.693, 2.221, 5.104], [-1.923, -1.11, 5.104], [-3.846, 2.221, 5.104], [-5.77, 5.552, 5.104], [-7.688, 2.229, 7.429], [-7.637, -4.459, 7.454], [-5.8, 5.583, 7.459], [-1.967, 5.624, 7.465], [-3.936, 2.18, 7.484], [-5.75, -1.157, 7.487], [-1.911, -1.098, 7.491], [-1.945, 3.329, 7.886], [-7.659, 0.01, 8.181], [-5.84, 3.388, 8.274], [-9.575, 3.318, 8.278], [-3.923, 6.701, 8.338], [-3.846, -0.056, 8.335], [-5.759, -3.349, 8.386], [-1.952, 3.319, 10.118], [-7.479, 0.091, 10.523], [-6.176, 3.641, 10.627], [-9.325, 3.212, 10.65], [-4.27, 6.805, 10.716], [-3.734, -0.368, 10.714], [-5.474, 1.383, 10.818], [-1.947, 7.526, 10.811], [-5.636, -3.438, 10.81], [-3.88, 4.311, 10.95], [-1.756, 1.166, 10.955], [-7.827, -2.197, 10.963], [-7.726, 2.266, 12.673], [-3.869, -2.177, 12.733], [-1.96, 3.388, 12.778], [-6.745, 5.055, 12.83], [-5.797, 0.038, 12.885], [-2.925, 8.398, 12.892], [-8.654, -0.501, 12.9], [-7.742, -5.498, 12.903], [-4.866, 2.846, 12.905], [-3.857, 5.64, 13.016], [-2.954, 0.611, 13.022], [-6.721, -2.758, 13.047], [-8.019, 3.927, 13.988], [-9.0, 1.187, 14.053], [-6.14, 1.708, 14.056], [-2.245, 5.053, 14.071], [-3.246, 2.301, 14.074], [-8.053, -3.833, 14.082], [-5.154, 4.507, 14.081], [-1.311, 0.071, 14.089], [-4.202, 7.31, 14.095], [-7.078, -1.054, 14.1], [-4.213, -0.526, 14.096], [-5.11, -3.285, 14.104], [-6.454, 3.389, 15.267], [-9.3, 2.846, 15.27], [-7.407, 0.624, 15.289], [-5.478, 6.177, 15.298], [-3.54, 3.943, 15.304], [-1.631, 1.742, 15.305], [-2.597, -1.056, 15.304], [-6.422, -4.417, 15.298], [-5.458, -1.606, 15.309], [-8.37, -2.166, 15.312], [-2.578, 6.735, 15.31], [-4.534, 1.171, 15.314], [-7.716, 2.283, 16.542], [-6.751, -2.731, 16.553], [-7.716, -5.497, 16.547], [-2.901, 8.395, 16.547], [-3.862, 5.617, 16.554], [-8.675, -0.493, 16.552], [-1.949, 3.391, 16.562], [-2.916, 0.618, 16.556], [-3.866, -2.163, 16.566], [-6.75, 5.048, 16.546], [-4.838, 2.838, 16.544], [-5.799, 0.058, 16.552], [-1.307, 0.061, 17.82], [-2.266, 5.058, 17.821], [-3.232, 2.282, 17.821], [-4.193, -0.495, 17.824], [-5.154, -3.278, 17.82], [-4.188, 7.278, 17.823], [-5.153, 4.5, 17.817], [-6.116, 1.726, 17.814], [-7.077, -1.052, 17.82], [-8.04, -3.831, 17.82], [-8.038, 3.944, 17.815], [-8.998, 1.173, 17.816], [-9.318, 2.835, 19.048], [-8.357, -2.163, 19.049], [-1.627, 1.724, 19.052], [-2.586, -1.051, 19.05], [-5.472, 6.164, 19.048], [-2.584, 6.725, 19.049], [-3.547, 3.947, 19.049], [-4.51, 1.168, 19.048], [-5.473, -1.613, 19.047], [-6.436, -4.386, 19.048], [-6.433, 3.388, 19.045], [-7.393, 0.615, 19.046], [-2.908, 0.613, 20.282], [-3.87, 5.614, 20.275], [-4.83, 2.832, 20.274], [-5.793, 0.055, 20.275], [-6.759, -2.721, 20.279], [-3.871, -2.164, 20.277], [-6.759, 5.051, 20.276], [-7.717, 2.278, 20.279], [-8.677, -0.494, 20.277], [-1.947, 3.39, 20.28], [-7.718, -5.495, 20.283], [-2.908, 8.389, 20.283], [-1.303, 0.059, 21.554], [-2.266, 5.064, 21.541], [-3.219, 2.276, 21.549], [-4.186, -0.499, 21.543], [-5.161, -3.284, 21.542], [-4.192, 7.281, 21.543], [-5.15, 4.496, 21.529], [-6.104, 1.719, 21.54], [-7.075, -1.051, 21.535], [-8.04, -3.832, 21.55], [-8.039, 3.936, 21.547], [-8.998, 1.176, 21.55]]}, "structure_relaxed_in_r2scan": {"lattice_angstrom": [[-1.923, 9.993, 0.0], [-7.693, -6.662, 0.0], [4.42, -1.168, 37.973]], "species": ["Ti", "Ti", "Ti", "Ti", "Ti", "Ti", "Ti", "Ti", "Ti", "Ti", "Ti", "Ti", "N", "N", "N", "N", "N", "N", "N", "N", "N", "N", "N", "N", "Ti", "Ti", "Ti", "Ti", "Ti", "Ti", "Ti", "Ti", "Ti", "Ti", "Ti", "Ti", "Si", "Si", "Si", "Si", "Si", "Si", "Si", "Si", "Si", "Si", "Si", "Si", "Si", "Si", "Si", "Si", "Si", "Si", "Si", "Si", "Si", "Si", "Si", "Si", "Si", "Si", "Si", "Si", "Si", "Si", "Si", "Si", "Si", "Si", "Si", "Si", "Si", "Si", "Si", "Si", "Si", "Si", "Si", "Si", "Si", "Si", "Si", "Si", "Si", "Si", "Si", "Si", "Si", "Si", "Si", "Si", "Si", "Si", "Si", "Si", "Si", "Si", "Si", "Si", "Si", "Si", "Si", "Si", "Si", "Si", "Si", "Si", "Si", "Si", "Si", "Si", "Si", "Si", "Si", "Si", "Si", "Si", "Si", "Si", "Si", "Si", "Si", "Si", "Si", "Si", "Si", "Si", "Si", "Si", "Si", "Si", "Si", "Si", "Si", "Si", "Si", "Si", "Si", "Si", "Si", "Si", "Si", "Si", "Ti", "Ti", "Ti", "Ti", "Ti", "Ti", "Ti", "Ti", "Ti", "Ti", "Ti", "Ti", "N", "N", "N", "N", "N", "N", "N", "N", "N", "N", "N", "N", "Ti", "Ti", "Ti", "Ti", "Ti", "Ti", "Ti", "Ti", "Ti", "Ti", "Ti", "Ti", "N", "N", "N", "N", "N", "N", "N", "N", "N", "N", "N", "N", "Ti", "Ti", "Ti", "Ti", "Ti", "Ti", "Ti", "Ti", "Ti", "Ti", "Ti", "Ti", "N", "N", "N", "N", "N", "N", "N", "N", "N", "N", "N", "N", "Ti", "Ti", "Ti", "Ti", "Ti", "Ti", "Ti", "Ti", "Ti", "Ti", "Ti", "Ti", "N", "N", "N", "N", "N", "N", "N", "N", "N", "N", "N", "N"], "cartesian_positions_angstrom": [[-5.104, -2.087, -15.266], [-8.937, 2.342, -15.25], [-2.232, 6.226, -15.252], [-7.984, -2.665, -15.263], [-3.196, 3.444, -15.262], [-2.226, -1.547, -15.252], [-5.092, 5.678, -15.245], [-6.07, -4.879, -15.243], [-1.273, 1.238, -15.252], [-7.035, 0.119, -15.245], [-6.071, 2.895, -15.227], [-4.145, 0.683, -15.228], [-1.574, 2.849, -14.062], [-8.326, -0.992, -14.055], [-7.324, -5.964, -14.05], [-6.42, -3.202, -14.049], [-6.385, 4.588, -14.032], [-2.526, 0.131, -14.031], [-3.517, 5.118, -14.021], [-3.497, -2.634, -14.018], [-2.534, 7.875, -14.028], [-5.452, -0.42, -14.011], [-7.346, 1.804, -14.009], [-4.473, 2.312, -13.979], [-1.91, 4.499, -12.98], [-4.829, -3.685, -12.904], [-0.902, -0.433, -12.952], [-4.816, 4.009, -12.892], [-3.824, -0.943, -12.871], [-8.613, 0.64, -12.849], [-7.657, 3.485, -12.802], [-6.741, -1.539, -12.878], [-2.861, 1.784, -12.793], [-3.826, 6.786, -12.753], [-7.669, -4.351, -12.733], [-5.786, 1.248, -12.684], [-1.968, 5.774, -10.9], [-5.602, 5.404, -10.882], [-2.08, -1.141, -10.895], [-1.959, 3.208, -10.787], [-5.278, -1.531, -10.816], [-7.948, 2.101, -10.735], [-7.809, -6.136, -10.704], [-6.056, -3.908, -10.656], [-5.692, 2.985, -10.677], [-3.863, 0.516, -10.655], [-7.383, -0.189, -10.622], [-3.895, 6.706, -10.042], [-1.916, 3.319, -8.372], [-7.696, -6.599, -8.344], [-5.792, -3.394, -8.336], [-5.766, 3.275, -8.298], [-3.835, 0.056, -8.312], [-7.637, -0.044, -8.269], [-3.839, 6.668, -7.813], [-7.676, 4.416, -7.475], [-7.693, -2.262, -7.494], [-3.917, -2.184, -7.473], [-1.919, 1.132, -7.468], [-1.846, 7.824, -7.474], [-3.836, 4.366, -7.453], [-5.751, 1.092, -7.442], [-7.693, -2.221, -5.104], [-1.923, 7.773, -5.104], [-5.77, 1.11, -5.104], [-7.693, 4.442, -5.104], [-1.923, 1.11, -5.104], [-3.846, 4.442, -5.104], [-3.846, -2.221, -5.104], [-5.77, -1.11, -4.318], [-7.693, 2.221, -4.318], [-3.846, 2.221, -4.318], [-5.77, 5.552, -4.318], [-7.693, -4.442, -4.318], [-1.923, 5.552, -4.318], [-1.923, -1.11, -4.318], [-5.77, -1.11, -1.963], [-7.693, 2.221, -1.963], [-3.846, 2.221, -1.963], [-5.77, 5.552, -1.963], [-7.693, -4.442, -1.963], [-1.923, 5.552, -1.963], [-1.923, -1.11, -1.963], [-3.846, 0.0, -1.178], [-5.77, 3.331, -1.178], [-1.923, 3.331, -1.178], [-3.846, 6.662, -1.178], [-5.77, -3.331, -1.178], [-7.693, 0.0, -1.178], [-1.923, 9.993, -1.178], [-3.846, 0.0, 1.178], [-5.77, 3.331, 1.178], [-1.923, 3.331, 1.178], [-3.846, 6.662, 1.178], [-5.77, -3.331, 1.178], [-7.693, 0.0, 1.178], [-1.923, 9.993, 1.178], [-1.923, 1.11, 1.963], [-3.846, 4.442, 1.963], [-7.693, -2.221, 1.963], [-1.923, 7.773, 1.963], [-3.846, -2.221, 1.963], [-5.77, 1.11, 1.963], [-7.693, 4.442, 1.963], [-1.923, 1.11, 4.318], [-3.846, 4.442, 4.318], [-7.693, -2.221, 4.318], [-1.923, 7.773, 4.318], [-3.846, -2.221, 4.318], [-5.77, 1.11, 4.318], [-7.693, 4.442, 4.318], [-7.693, -4.442, 5.104], [-1.923, 5.552, 5.104], [-5.77, -1.11, 5.104], [-7.693, 2.221, 5.104], [-1.923, -1.11, 5.104], [-3.846, 2.221, 5.104], [-5.77, 5.552, 5.104], [-7.665, 2.225, 7.445], [-7.619, -4.478, 7.458], [-5.782, 5.563, 7.468], [-1.926, 5.637, 7.477], [-3.911, 2.173, 7.479], [-5.728, -1.136, 7.497], [-1.889, -1.119, 7.478], [-1.919, 3.334, 7.821], [-7.619, 0.024, 8.269], [-5.807, 3.368, 8.316], [-9.564, 3.296, 8.304], [-3.898, 6.682, 8.353], [-3.794, -0.057, 8.339], [-5.747, -3.338, 8.378], [-1.946, 3.319, 10.053], [-7.368, 0.175, 10.623], [-6.201, 3.588, 10.664], [-9.277, 3.186, 10.686], [-4.368, 6.798, 10.713], [-3.499, -0.517, 10.669], [-5.174, 1.338, 10.821], [-1.952, 7.447, 10.756], [-5.652, -3.424, 10.798], [-3.866, 4.277, 10.912], [-1.683, 1.185, 10.895], [-7.867, -2.146, 10.912], [-7.782, 2.264, 12.694], [-3.882, -2.159, 12.746], [-1.984, 3.397, 12.768], [-6.779, 5.07, 12.807], [-5.847, 0.043, 12.886], [-2.962, 8.423, 12.822], [-8.672, -0.486, 12.868], [-7.769, -5.516, 12.902], [-4.905, 2.871, 12.885], [-3.879, 5.659, 12.963], [-3.029, 0.628, 12.923], [-6.735, -2.746, 12.994], [-8.046, 3.936, 13.986], [-9.04, 1.194, 14.025], [-6.17, 1.717, 14.025], [-2.28, 5.061, 14.046], [-3.276, 2.306, 14.039], [-8.076, -3.831, 14.03], [-5.184, 4.53, 14.047], [-1.359, 0.085, 14.046], [-4.227, 7.319, 14.068], [-7.111, -1.056, 14.068], [-4.244, -0.509, 14.066], [-5.139, -3.28, 14.075], [-6.473, 3.402, 15.238], [-9.35, 2.841, 15.243], [-7.426, 0.617, 15.26], [-5.519, 6.169, 15.268], [-3.58, 3.949, 15.265], [-1.654, 1.749, 15.267], [-2.612, -1.044, 15.256], [-6.463, -4.39, 15.272], [-5.49, -1.598, 15.277], [-8.392, -2.164, 15.266], [-2.604, 6.746, 15.267], [-4.551, 1.185, 15.282], [-7.75, 2.289, 16.51], [-6.786, -2.717, 16.529], [-7.752, -5.49, 16.517], [-2.936, 8.402, 16.52], [-3.891, 5.622, 16.519], [-8.71, -0.488, 16.517], [-1.981, 3.397, 16.521], [-2.94, 0.624, 16.518], [-3.894, -2.151, 16.527], [-6.781, 5.054, 16.521], [-4.866, 2.848, 16.519], [-5.828, 0.069, 16.52], [-1.336, 0.063, 17.793], [-2.285, 5.055, 17.789], [-3.258, 2.288, 17.787], [-4.225, -0.482, 17.788], [-5.178, -3.274, 17.782], [-4.216, 7.284, 17.787], [-5.174, 4.502, 17.795], [-6.144, 1.733, 17.778], [-7.104, -1.037, 17.792], [-8.072, -3.827, 17.789], [-8.066, 3.958, 17.776], [-9.028, 1.177, 17.782], [-9.345, 2.843, 18.994], [-8.381, -2.156, 18.996], [-1.653, 1.729, 19.0], [-2.615, -1.043, 18.997], [-5.501, 6.17, 18.994], [-2.61, 6.731, 18.993], [-3.574, 3.956, 18.998], [-4.538, 1.177, 18.998], [-5.501, -1.609, 18.995], [-6.462, -4.377, 18.994], [-6.462, 3.394, 18.991], [-7.421, 0.622, 18.992], [-2.926, 0.623, 20.207], [-3.895, 5.628, 20.2], [-4.855, 2.838, 20.203], [-5.817, 0.062, 20.205], [-6.789, -2.711, 20.202], [-3.892, -2.153, 20.194], [-6.782, 5.057, 20.209], [-7.743, 2.278, 20.196], [-8.704, -0.487, 20.203], [-1.975, 3.398, 20.204], [-7.74, -5.486, 20.215], [-2.934, 8.394, 20.213], [-1.328, 0.068, 21.48], [-2.288, 5.067, 21.473], [-3.247, 2.282, 21.473], [-4.215, -0.488, 21.47], [-5.181, -3.27, 21.462], [-4.217, 7.287, 21.468], [-5.17, 4.5, 21.464], [-6.133, 1.725, 21.473], [-7.102, -1.042, 21.467], [-8.068, -3.821, 21.477], [-8.067, 3.942, 21.469], [-9.02, 1.181, 21.473]]}}, {"contact_face": "(111)", "contact_strains_percent": [-2.8, -2.8], "area_angstrom2": 51.3, "formula": "N35Si62Ti42", "electron_barrier_eV": 0.49, "hole_barrier_eV": 0.63, "interface_energy_J_per_m2": 2.06, "k_mesh": [4, 4, 1], "largest_force_eV_per_angstrom": 0.114, "relaxation_settled": true, "thickest_mixed_layer_angstrom": 0.0, "contact_atoms": 77, "contact_atoms_over_3.6_angstrom_from_the_semiconductors": 51, "structure_from_the_learned_potential": {"lattice_angstrom": [[7.693, 0.0, 0.0], [-3.846, 6.662, 0.0], [-2.653, -0.96, 38.064]], "species": ["Ti", "Ti", "Ti", "Ti", "Ti", "Ti", "Ti", "N", "N", "N", "N", "N", "N", "N", "Ti", "Ti", "Ti", "Ti", "Ti", "Ti", "Ti", "Si", "Si", "Si", "Si", "Si", "Si", "Si", "Si", "Si", "Si", "Si", "Si", "Si", "Si", "Si", "Si", "Si", "Si", "Si", "Si", "Si", "Si", "Si", "Si", "Si", "Si", "Si", "Si", "Si", "Si", "Si", "Si", "Si", "Si", "Si", "Si", "Si", "Si", "Si", "Si", "Si", "Si", "Si", "Si", "Si", "Si", "Si", "Si", "Si", "Si", "Si", "Si", "Si", "Si", "Si", "Si", "Si", "Si", "Si", "Si", "Si", "Si", "Ti", "Ti", "Ti", "Ti", "Ti", "Ti", "Ti", "N", "N", "N", "N", "N", "N", "N", "Ti", "Ti", "Ti", "Ti", "Ti", "Ti", "Ti", "N", "N", "N", "N", "N", "N", "N", "Ti", "Ti", "Ti", "Ti", "Ti", "Ti", "Ti", "N", "N", "N", "N", "N", "N", "N", "Ti", "Ti", "Ti", "Ti", "Ti", "Ti", "Ti", "N", "N", "N", "N", "N", "N", "N"], "cartesian_positions_angstrom": [[-1.372, 6.167, -15.266], [0.262, 1.422, -15.267], [3.028, 2.379, -15.267], [5.768, 3.322, -15.255], [0.828, 4.282, -15.242], [3.562, 5.229, -15.241], [5.22, 0.459, -15.24], [1.923, 1.102, -14.062], [2.491, 3.981, -14.012], [-0.28, 2.992, -14.018], [4.661, 2.06, -14.017], [6.837, 0.154, -14.011], [-2.462, 4.91, -14.017], [0.287, 5.832, -14.009], [1.415, 2.695, -12.896], [-3.05, 6.532, -12.896], [3.549, 0.737, -12.884], [-0.826, 4.569, -12.792], [4.136, 3.649, -12.792], [6.297, 1.747, -12.784], [1.925, 5.543, -12.664], [-1.898, 5.754, -10.824], [0.152, 2.134, -10.817], [3.709, 2.133, -10.816], [1.952, 3.806, -10.592], [3.43, 6.433, -10.591], [0.439, 6.419, -10.583], [-1.915, 3.348, -10.575], [0.051, 6.619, -8.26], [3.79, 6.644, -8.262], [1.941, 3.389, -8.262], [5.772, 3.333, -8.215], [1.927, 1.109, -7.572], [3.857, 4.447, -7.439], [5.765, 1.116, -7.44], [0.004, 4.43, -7.439], [1.923, 1.11, -5.104], [0.0, 4.442, -5.104], [5.77, 1.11, -5.104], [3.846, 4.442, -5.104], [3.846, 2.221, -4.318], [1.923, 5.552, -4.318], [0.0, 2.221, -4.318], [-1.923, 5.552, -4.318], [3.846, 2.221, -1.963], [1.923, 5.552, -1.963], [0.0, 2.221, -1.963], [-1.923, 5.552, -1.963], [-1.923, 3.331, -1.178], [-3.846, 6.662, -1.178], [1.923, 3.331, -1.178], [0.0, 6.662, -1.178], [-1.923, 3.331, 1.178], [-3.846, 6.662, 1.178], [1.923, 3.331, 1.178], [0.0, 6.662, 1.178], [0.0, 4.442, 1.963], [1.923, 1.11, 1.963], [3.846, 4.442, 1.963], [5.77, 1.11, 1.963], [0.0, 4.442, 4.318], [1.923, 1.11, 4.318], [3.846, 4.442, 4.318], [5.77, 1.11, 4.318], [1.923, 5.552, 5.104], [3.846, 2.221, 5.104], [-1.923, 5.552, 5.104], [0.0, 2.221, 5.104], [3.831, 2.231, 7.439], [-1.919, 5.541, 7.438], [-0.011, 2.22, 7.439], [1.923, 5.554, 7.571], [5.758, 3.321, 8.215], [3.797, 0.039, 8.249], [0.062, 0.023, 8.261], [1.901, 3.277, 8.273], [5.737, 3.29, 10.573], [3.442, 0.231, 10.574], [0.469, 0.249, 10.58], [1.894, 2.9, 10.613], [0.074, 4.515, 10.79], [5.779, 0.869, 10.83], [3.708, 4.57, 10.839], [1.999, 1.108, 12.664], [-2.355, 4.894, 12.777], [-0.196, 2.997, 12.785], [4.762, 2.07, 12.813], [0.384, 5.906, 12.866], [6.982, 0.102, 12.882], [2.534, 3.941, 12.93], [-2.901, 6.486, 14.004], [3.649, 0.803, 14.005], [6.403, 1.729, 14.015], [-0.72, 4.579, 14.018], [4.223, 3.648, 14.024], [1.446, 2.658, 14.024], [2.013, 5.539, 14.06], [-1.285, 6.181, 15.236], [0.373, 1.41, 15.241], [3.108, 2.355, 15.249], [-1.831, 3.318, 15.257], [5.307, 0.47, 15.266], [0.907, 4.264, 15.268], [3.676, 5.222, 15.27], [-2.371, 4.904, 16.514], [0.367, 5.855, 16.515], [2.017, 1.094, 16.51], [-0.182, 2.993, 16.515], [6.962, 0.145, 16.516], [4.762, 2.052, 16.515], [2.568, 3.95, 16.516], [3.664, 0.779, 17.79], [6.411, 1.729, 17.792], [4.214, 3.634, 17.793], [2.016, 5.538, 17.796], [1.466, 2.681, 17.791], [-0.731, 4.586, 17.793], [-2.93, 6.489, 17.79], [-1.279, 6.171, 19.032], [5.313, 0.459, 19.032], [3.117, 2.364, 19.031], [0.92, 4.266, 19.033], [0.369, 1.412, 19.031], [-1.828, 3.315, 19.033], [3.668, 5.219, 19.032], [4.764, 2.045, 20.272], [-0.182, 2.998, 20.275], [-2.38, 4.901, 20.275], [6.961, 0.143, 20.269], [2.566, 3.95, 20.273], [0.367, 5.852, 20.275], [2.015, 1.094, 20.272], [3.66, 0.775, 21.549], [6.414, 1.73, 21.547], [4.22, 3.627, 21.549], [2.018, 5.534, 21.548], [1.471, 2.686, 21.549], [-0.729, 4.584, 21.553], [-2.926, 6.487, 21.547]]}, "structure_relaxed_in_r2scan": {"lattice_angstrom": [[7.693, 0.0, 0.0], [-3.846, 6.662, 0.0], [-2.672, -0.963, 37.98]], "species": ["Ti", "Ti", "Ti", "Ti", "Ti", "Ti", "Ti", "N", "N", "N", "N", "N", "N", "N", "Ti", "Ti", "Ti", "Ti", "Ti", "Ti", "Ti", "Si", "Si", "Si", "Si", "Si", "Si", "Si", "Si", "Si", "Si", "Si", "Si", "Si", "Si", "Si", "Si", "Si", "Si", "Si", "Si", "Si", "Si", "Si", "Si", "Si", "Si", "Si", "Si", "Si", "Si", "Si", "Si", "Si", "Si", "Si", "Si", "Si", "Si", "Si", "Si", "Si", "Si", "Si", "Si", "Si", "Si", "Si", "Si", "Si", "Si", "Si", "Si", "Si", "Si", "Si", "Si", "Si", "Si", "Si", "Si", "Si", "Si", "Ti", "Ti", "Ti", "Ti", "Ti", "Ti", "Ti", "N", "N", "N", "N", "N", "N", "N", "Ti", "Ti", "Ti", "Ti", "Ti", "Ti", "Ti", "N", "N", "N", "N", "N", "N", "N", "Ti", "Ti", "Ti", "Ti", "Ti", "Ti", "Ti", "N", "N", "N", "N", "N", "N", "N", "Ti", "Ti", "Ti", "Ti", "Ti", "Ti", "Ti", "N", "N", "N", "N", "N", "N", "N"], "cartesian_positions_angstrom": [[-1.382, 6.183, -15.239], [0.284, 1.428, -15.243], [3.027, 2.363, -15.238], [5.775, 3.335, -15.224], [0.833, 4.3, -15.212], [3.564, 5.225, -15.215], [5.237, 0.46, -15.219], [1.927, 1.112, -14.024], [2.493, 3.977, -14.004], [-0.276, 2.99, -13.992], [4.661, 2.072, -14.0], [6.849, 0.162, -14.001], [-2.452, 4.926, -13.99], [0.286, 5.844, -14.003], [1.415, 2.703, -12.863], [-3.042, 6.542, -12.861], [3.564, 0.751, -12.877], [-0.813, 4.577, -12.772], [4.137, 3.664, -12.782], [6.294, 1.734, -12.773], [1.926, 5.542, -12.684], [-1.883, 5.751, -10.751], [0.178, 2.076, -10.748], [3.693, 2.136, -10.763], [1.947, 3.828, -10.611], [3.404, 6.362, -10.61], [0.463, 6.438, -10.611], [-1.917, 3.331, -10.603], [0.046, 6.629, -8.288], [3.795, 6.638, -8.283], [1.919, 3.389, -8.281], [5.765, 3.335, -8.232], [1.921, 1.111, -7.573], [3.843, 4.447, -7.441], [5.762, 1.115, -7.446], [-0.008, 4.44, -7.441], [1.923, 1.11, -5.104], [0.0, 4.442, -5.104], [5.77, 1.11, -5.104], [3.846, 4.442, -5.104], [3.846, 2.221, -4.318], [1.923, 5.552, -4.318], [0.0, 2.221, -4.318], [-1.923, 5.552, -4.318], [3.846, 2.221, -1.963], [1.923, 5.552, -1.963], [0.0, 2.221, -1.963], [-1.923, 5.552, -1.963], [-1.923, 3.331, -1.178], [-3.846, 6.662, -1.178], [1.923, 3.331, -1.178], [0.0, 6.662, -1.178], [-1.923, 3.331, 1.178], [-3.846, 6.662, 1.178], [1.923, 3.331, 1.178], [0.0, 6.662, 1.178], [0.0, 4.442, 1.963], [1.923, 1.11, 1.963], [3.846, 4.442, 1.963], [5.77, 1.11, 1.963], [0.0, 4.442, 4.318], [1.923, 1.11, 4.318], [3.846, 4.442, 4.318], [5.77, 1.11, 4.318], [1.923, 5.552, 5.104], [3.846, 2.221, 5.104], [-1.923, 5.552, 5.104], [0.0, 2.221, 5.104], [3.845, 2.222, 7.444], [-1.917, 5.542, 7.449], [0.004, 2.221, 7.445], [1.932, 5.556, 7.575], [5.766, 3.32, 8.237], [3.801, 0.029, 8.277], [0.06, 0.032, 8.291], [1.923, 3.283, 8.295], [5.72, 3.291, 10.609], [3.414, 0.196, 10.605], [0.497, 0.342, 10.611], [1.872, 2.893, 10.642], [0.06, 4.511, 10.748], [5.755, 0.856, 10.783], [3.683, 4.637, 10.784], [2.007, 1.113, 12.698], [-2.34, 4.905, 12.782], [-0.189, 2.984, 12.787], [4.762, 2.064, 12.819], [0.379, 5.9, 12.872], [6.982, 0.093, 12.871], [2.54, 3.937, 12.908], [-2.903, 6.479, 14.012], [3.655, 0.793, 14.019], [6.401, 1.718, 14.011], [-0.715, 4.572, 14.02], [4.224, 3.654, 14.016], [1.449, 2.664, 14.032], [2.015, 5.53, 14.044], [-1.289, 6.184, 15.235], [0.378, 1.419, 15.232], [3.113, 2.34, 15.239], [-1.833, 3.307, 15.25], [5.326, 0.454, 15.26], [0.914, 4.279, 15.257], [3.663, 5.215, 15.268], [-2.377, 4.904, 16.506], [0.361, 5.857, 16.517], [2.008, 1.094, 16.512], [-0.185, 2.996, 16.509], [6.961, 0.146, 16.515], [4.762, 2.054, 16.515], [2.562, 3.95, 16.513], [3.662, 0.782, 17.78], [6.403, 1.728, 17.792], [4.211, 3.634, 17.798], [2.009, 5.537, 17.802], [1.467, 2.682, 17.785], [-0.734, 4.583, 17.79], [-2.936, 6.485, 17.781], [-1.286, 6.171, 19.003], [5.301, 0.459, 19.005], [3.109, 2.362, 19.004], [0.911, 4.264, 19.01], [0.363, 1.415, 18.996], [-1.834, 3.316, 19.004], [3.666, 5.22, 19.002], [4.756, 2.045, 20.213], [-0.192, 2.995, 20.222], [-2.387, 4.897, 20.226], [6.958, 0.142, 20.204], [2.565, 3.953, 20.212], [0.362, 5.856, 20.227], [2.008, 1.096, 20.215], [3.652, 0.776, 21.5], [6.405, 1.73, 21.492], [4.205, 3.624, 21.491], [2.005, 5.534, 21.491], [1.46, 2.683, 21.495], [-0.736, 4.583, 21.494], [-2.933, 6.485, 21.488]]}}, {"contact_face": "(111)", "contact_strains_percent": [-2.8, -2.8], "area_angstrom2": 51.3, "formula": "N35Si62Ti42", "electron_barrier_eV": 0.47, "hole_barrier_eV": 0.65, "interface_energy_J_per_m2": 2.05, "k_mesh": [4, 4, 1], "largest_force_eV_per_angstrom": 0.101, "relaxation_settled": true, "thickest_mixed_layer_angstrom": 0.0, "contact_atoms": 77, "contact_atoms_over_3.6_angstrom_from_the_semiconductors": 51, "structure_from_the_learned_potential": {"lattice_angstrom": [[7.693, 0.0, 0.0], [-3.846, 6.662, 0.0], [2.446, -2.709, 38.077]], "species": ["Ti", "Ti", "Ti", "Ti", "Ti", "Ti", "Ti", "N", "N", "N", "N", "N", "N", "N", "Ti", "Ti", "Ti", "Ti", "Ti", "Ti", "Ti", "Si", "Si", "Si", "Si", "Si", "Si", "Si", "Si", "Si", "Si", "Si", "Si", "Si", "Si", "Si", "Si", "Si", "Si", "Si", "Si", "Si", "Si", "Si", "Si", "Si", "Si", "Si", "Si", "Si", "Si", "Si", "Si", "Si", "Si", "Si", "Si", "Si", "Si", "Si", "Si", "Si", "Si", "Si", "Si", "Si", "Si", "Si", "Si", "Si", "Si", "Si", "Si", "Si", "Si", "Si", "Si", "Si", "Si", "Si", "Si", "Si", "Si", "Ti", "Ti", "Ti", "Ti", "Ti", "Ti", "Ti", "N", "N", "N", "N", "N", "N", "N", "Ti", "Ti", "Ti", "Ti", "Ti", "Ti", "Ti", "N", "N", "N", "N", "N", "N", "N", "Ti", "Ti", "Ti", "Ti", "Ti", "Ti", "Ti", "N", "N", "N", "N", "N", "N", "N", "Ti", "Ti", "Ti", "Ti", "Ti", "Ti", "Ti", "N", "N", "N", "N", "N", "N", "N"], "cartesian_positions_angstrom": [[2.007, 1.111, -15.296], [4.775, 2.063, -15.261], [6.934, 0.154, -15.258], [-0.195, 3.029, -15.253], [0.376, 5.849, -15.253], [-2.392, 4.904, -15.255], [2.565, 3.988, -15.25], [3.143, 2.386, -14.077], [0.344, 1.456, -14.061], [-1.298, 6.153, -14.061], [-1.834, 3.33, -14.005], [5.31, 0.462, -13.999], [3.644, 5.24, -13.992], [0.924, 4.285, -13.983], [3.636, 0.754, -12.937], [-2.971, 6.539, -12.928], [1.523, 2.699, -12.897], [6.409, 1.738, -12.802], [4.212, 3.653, -12.792], [-0.738, 4.598, -12.772], [1.997, 5.56, -12.656], [3.741, 2.076, -10.842], [-2.005, 5.628, -10.83], [0.178, 2.294, -10.825], [0.347, 6.33, -10.638], [3.448, 6.571, -10.632], [2.048, 3.832, -10.604], [5.753, 3.302, -10.488], [0.044, 6.609, -8.293], [3.798, 6.664, -8.283], [1.958, 3.396, -8.273], [5.774, 3.324, -8.153], [1.935, 1.115, -7.577], [3.859, 4.467, -7.439], [5.758, 1.097, -7.44], [0.018, 4.43, -7.438], [1.923, 1.11, -5.104], [0.0, 4.442, -5.104], [5.77, 1.11, -5.104], [3.846, 4.442, -5.104], [3.846, 2.221, -4.318], [1.923, 5.552, -4.318], [0.0, 2.221, -4.318], [-1.923, 5.552, -4.318], [3.846, 2.221, -1.963], [1.923, 5.552, -1.963], [0.0, 2.221, -1.963], [-1.923, 5.552, -1.963], [-1.923, 3.331, -1.178], [-3.846, 6.662, -1.178], [1.923, 3.331, -1.178], [0.0, 6.662, -1.178], [-1.923, 3.331, 1.178], [-3.846, 6.662, 1.178], [1.923, 3.331, 1.178], [0.0, 6.662, 1.178], [0.0, 4.442, 1.963], [1.923, 1.11, 1.963], [3.846, 4.442, 1.963], [5.77, 1.11, 1.963], [0.0, 4.442, 4.318], [1.923, 1.11, 4.318], [3.846, 4.442, 4.318], [5.77, 1.11, 4.318], [1.923, 5.552, 5.104], [3.846, 2.221, 5.104], [-1.923, 5.552, 5.104], [0.0, 2.221, 5.104], [3.859, 2.223, 7.438], [1.916, 5.535, 7.438], [-1.952, 5.564, 7.439], [-0.002, 2.22, 7.577], [-0.011, 6.654, 8.157], [-1.964, 3.38, 8.27], [1.985, 3.339, 8.28], [3.812, 6.607, 8.292], [-0.035, 6.626, 10.494], [5.437, 3.635, 10.608], [2.404, 3.474, 10.613], [3.715, 6.237, 10.641], [5.764, 1.238, 10.825], [0.1, 4.27, 10.83], [1.77, 1.116, 10.836], [3.893, 4.433, 12.653], [3.36, 1.566, 12.779], [1.712, 6.331, 12.787], [-1.045, 5.376, 12.804], [6.122, 2.577, 12.902], [1.184, 3.425, 12.911], [0.565, 0.611, 12.939], [4.456, 2.854, 13.984], [2.266, 4.736, 13.989], [-2.7, 5.685, 13.998], [0.06, 6.646, 14.006], [6.619, 0.934, 14.057], [-0.477, 3.822, 14.068], [1.73, 1.864, 14.071], [2.83, 3.162, 15.248], [4.988, 1.254, 15.252], [-2.155, 4.124, 15.253], [0.617, 5.075, 15.256], [3.347, 5.991, 15.256], [2.267, 0.289, 15.259], [0.055, 2.206, 15.295], [3.354, 1.569, 16.521], [0.612, 0.613, 16.521], [1.709, 6.337, 16.52], [1.166, 3.478, 16.519], [6.099, 2.524, 16.52], [-1.032, 5.374, 16.521], [3.908, 4.426, 16.523], [2.26, 4.747, 17.795], [-0.489, 3.794, 17.799], [4.454, 2.843, 17.796], [0.06, 6.648, 17.798], [-2.688, 5.694, 17.797], [1.709, 1.889, 17.799], [6.653, 0.938, 17.799], [2.808, 3.16, 19.037], [0.061, 2.205, 19.038], [5.005, 1.254, 19.037], [0.612, 5.061, 19.037], [-2.135, 4.108, 19.037], [2.26, 0.303, 19.038], [3.36, 6.013, 19.038], [1.709, 6.331, 20.276], [-1.039, 5.38, 20.276], [3.909, 4.426, 20.278], [3.357, 1.575, 20.28], [0.61, 0.621, 20.278], [1.158, 3.474, 20.277], [6.103, 2.523, 20.279], [2.266, 4.742, 21.553], [-0.492, 3.788, 21.553], [4.458, 2.841, 21.551], [0.061, 6.655, 21.554], [-2.679, 5.7, 21.553], [1.706, 1.892, 21.555], [6.655, 0.932, 21.553]]}, "structure_relaxed_in_r2scan": {"lattice_angstrom": [[7.693, 0.0, 0.0], [-3.846, 6.662, 0.0], [2.439, -2.71, 37.953]], "species": ["Ti", "Ti", "Ti", "Ti", "Ti", "Ti", "Ti", "N", "N", "N", "N", "N", "N", "N", "Ti", "Ti", "Ti", "Ti", "Ti", "Ti", "Ti", "Si", "Si", "Si", "Si", "Si", "Si", "Si", "Si", "Si", "Si", "Si", "Si", "Si", "Si", "Si", "Si", "Si", "Si", "Si", "Si", "Si", "Si", "Si", "Si", "Si", "Si", "Si", "Si", "Si", "Si", "Si", "Si", "Si", "Si", "Si", "Si", "Si", "Si", "Si", "Si", "Si", "Si", "Si", "Si", "Si", "Si", "Si", "Si", "Si", "Si", "Si", "Si", "Si", "Si", "Si", "Si", "Si", "Si", "Si", "Si", "Si", "Si", "Ti", "Ti", "Ti", "Ti", "Ti", "Ti", "Ti", "N", "N", "N", "N", "N", "N", "N", "Ti", "Ti", "Ti", "Ti", "Ti", "Ti", "Ti", "N", "N", "N", "N", "N", "N", "N", "Ti", "Ti", "Ti", "Ti", "Ti", "Ti", "Ti", "N", "N", "N", "N", "N", "N", "N", "Ti", "Ti", "Ti", "Ti", "Ti", "Ti", "Ti", "N", "N", "N", "N", "N", "N", "N"], "cartesian_positions_angstrom": [[2.026, 1.113, -15.238], [4.782, 2.066, -15.218], [6.947, 0.162, -15.2], [-0.179, 3.011, -15.199], [0.376, 5.852, -15.206], [-2.361, 4.917, -15.208], [2.585, 3.986, -15.198], [3.15, 2.398, -14.021], [0.359, 1.451, -14.003], [-1.28, 6.156, -13.998], [-1.821, 3.332, -13.962], [5.322, 0.47, -13.967], [3.667, 5.244, -13.963], [0.938, 4.276, -13.962], [3.664, 0.767, -12.911], [-2.943, 6.531, -12.882], [1.521, 2.702, -12.843], [6.423, 1.741, -12.753], [4.228, 3.656, -12.748], [-0.721, 4.592, -12.721], [2.005, 5.566, -12.652], [3.719, 2.033, -10.757], [-2.041, 5.591, -10.734], [0.206, 2.304, -10.712], [0.323, 6.258, -10.664], [3.397, 6.595, -10.66], [2.104, 3.872, -10.628], [5.727, 3.264, -10.478], [0.03, 6.618, -8.322], [3.799, 6.667, -8.303], [1.93, 3.397, -8.298], [5.756, 3.326, -8.142], [1.927, 1.121, -7.579], [3.831, 4.474, -7.439], [5.749, 1.094, -7.444], [0.001, 4.441, -7.439], [1.923, 1.11, -5.104], [0.0, 4.442, -5.104], [5.77, 1.11, -5.104], [3.846, 4.442, -5.104], [3.846, 2.221, -4.318], [1.923, 5.552, -4.318], [0.0, 2.221, -4.318], [-1.923, 5.552, -4.318], [3.846, 2.221, -1.963], [1.923, 5.552, -1.963], [0.0, 2.221, -1.963], [-1.923, 5.552, -1.963], [-1.923, 3.331, -1.178], [-3.846, 6.662, -1.178], [1.923, 3.331, -1.178], [0.0, 6.662, -1.178], [-1.923, 3.331, 1.178], [-3.846, 6.662, 1.178], [1.923, 3.331, 1.178], [0.0, 6.662, 1.178], [0.0, 4.442, 1.963], [1.923, 1.11, 1.963], [3.846, 4.442, 1.963], [5.77, 1.11, 1.963], [0.0, 4.442, 4.318], [1.923, 1.11, 4.318], [3.846, 4.442, 4.318], [5.77, 1.11, 4.318], [1.923, 5.552, 5.104], [3.846, 2.221, 5.104], [-1.923, 5.552, 5.104], [0.0, 2.221, 5.104], [3.869, 2.216, 7.447], [1.945, 5.519, 7.444], [-1.934, 5.546, 7.444], [0.009, 2.215, 7.583], [0.011, 6.641, 8.157], [-1.955, 3.362, 8.304], [1.99, 3.329, 8.312], [3.835, 6.608, 8.319], [-0.012, 6.598, 10.496], [5.457, 3.686, 10.643], [2.468, 3.424, 10.659], [3.661, 6.198, 10.677], [5.75, 1.275, 10.754], [0.122, 4.253, 10.76], [1.756, 1.073, 10.753], [3.89, 4.432, 12.668], [3.356, 1.575, 12.754], [1.702, 6.336, 12.769], [-1.048, 5.393, 12.774], [6.106, 2.57, 12.895], [1.171, 3.449, 12.902], [0.566, 0.614, 12.907], [4.45, 2.856, 13.976], [2.252, 4.741, 13.988], [-2.708, 5.706, 13.992], [0.05, 6.659, 13.988], [6.614, 0.937, 14.027], [-0.491, 3.829, 14.03], [1.72, 1.878, 14.034], [2.824, 3.163, 15.22], [4.993, 1.257, 15.232], [-2.15, 4.137, 15.225], [0.594, 5.072, 15.23], [3.333, 6.0, 15.226], [2.257, 0.31, 15.233], [0.048, 2.217, 15.261], [3.348, 1.572, 16.501], [0.604, 0.616, 16.49], [1.708, 6.334, 16.494], [1.166, 3.479, 16.493], [6.094, 2.531, 16.492], [-1.036, 5.383, 16.496], [3.904, 4.432, 16.496], [2.257, 4.749, 17.768], [-0.496, 3.792, 17.773], [4.45, 2.844, 17.766], [0.065, 6.651, 17.765], [-2.681, 5.701, 17.762], [1.705, 1.892, 17.772], [6.658, 0.942, 17.769], [2.81, 3.167, 18.985], [0.06, 2.213, 18.993], [5.003, 1.26, 18.986], [0.61, 5.065, 18.986], [-2.138, 4.112, 18.992], [2.259, 0.305, 18.989], [3.36, 6.015, 18.989], [1.706, 6.336, 20.21], [-1.035, 5.382, 20.211], [3.915, 4.432, 20.213], [3.35, 1.579, 20.215], [0.606, 0.629, 20.21], [1.167, 3.48, 20.203], [6.107, 2.524, 20.206], [2.265, 4.742, 21.481], [-0.494, 3.796, 21.483], [4.461, 2.844, 21.483], [0.065, 6.663, 21.488], [-2.677, 5.707, 21.476], [1.708, 1.891, 21.482], [6.652, 0.945, 21.487]]}}], "notes_on_the_results": {"notes": ["the chemical potentials given are in the middle of the range that the two crystals allow; the search could add or remove atoms at those, as if from a reservoir, and the interface energy includes what that gained; had the two crystals been their only source, with pure elements left over, the same cells would give about 4.2 J/m², or less if those elements reacted in turn"]}, "run_times": ["structure search with the learned potential PET-MAD, 3 runs (139 to 240 atoms): 665 to 1,053 s each on 16 vCPUs (AMD EPYC).", "r²SCAN relaxation in our DFT code, 3 runs (139 to 240 atoms): 72 to 522 s each on 16 vCPUs (AMD EPYC).", "r²SCAN single point in our DFT code (240 atoms): 458 s on 60 vCPUs (AMD EPYC).", "r²SCAN single point in our DFT code, 2 runs (139 atoms): 175 s each on 16 vCPUs (AMD EPYC)."]}